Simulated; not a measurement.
{"formula": "PbY2NpO8", "space_group": "Cmmm", "property": "band gap", "method": {"name": "HSE06, without phonons or spin–orbit coupling", "program": "dft", "known_error": "We have no test on such magnets, and in our tests on four magnetic dioxides of actinides HSE06 missed the measured gap by 0.3 eV on average."}, "notes": ["Whether the gap is direct is judged in the zone of the magnetic cell, which is twice as large as the crystal's primitive cell and folds its bands.", "Spin–orbit coupling, which is left out, splits a partly filled f shell, and may change this gap markedly.", "The remaining notes are on the crystal's structure and ground state.", "A partly filled 5f shell has several states in r²SCAN, and a calculation can end in one that is up to 0.1 eV per atom above the lowest, with another gap and another ranking of the magnetic orders.", "The ground state's moments on neptunium are the spins alone, without the orbital moments that spin–orbit coupling brings. The real moments on neptunium, and their order, may be quite different, or they may vanish.", "r²SCAN puts the filled 5f levels of neptunium too high and the empty ones too low, so the real gap may be much wider than r²SCAN's, as it was by 1.5 to 2 eV in our tests of three dioxides.", "r²SCAN can choose the wrong magnetic order, or give one to a crystal that really has none."], "structure": {"cell": {"a": 6.919, "b": 7.243, "c": 6.964}, "sites": [["Pb", "2a", 0, 0, 0], ["Y", "4l", 0, 0.5, 0.2489], ["Np", "2d", 0, 0, 0.5], ["O", "4g", 0.2954, 0, 0], ["O", "4h", 0.2921, 0, 0.5], ["O", "8n", 0, 0.187, 0.2679]], "relaxed_in": "r²SCAN", "starting_structure": "a calculated one from the Alexandria database"}, "values": {"band_gap_eV": 2.97, "gap_type": "indirect, but nearly direct", "least_direct_gap_eV": 2.99, "band_gap_with_spin_orbit_eV": null}, "ground_state": {"method": "r²SCAN", "program": "dft", "energy_above_hull_meV_per_atom": 52, "band_gap_eV": 1.35, "band_gap_with_spin_orbit_eV": 1.28, "magnetic_order": "antiferromagnetic"}, "notes_on_the_results": {"notes": ["HSE06 with spin–orbit coupling isn't set up here for magnets. The change that the coupling makes in r²SCAN would leave a gap of 2.90 eV, but what it does to this partly filled shell there needn't hold in HSE06."]}, "run_times": {"this_property": ["HSE06 single point with band energies, 2 runs (24 atoms, 24 k-points, bands at 4 k-points, spin-polarised): 6.2 min each on 16 vCPUs (Intel Xeon).", "PBEsol+U single point, 2 runs (24 atoms, 12 k-points, spin-polarised): 32 to 34 s each on 4 vCPUs (Intel Xeon).", "PBEsol+U search for the lowest filling of the orbitals (24 atoms, 12 k-points, spin-polarised, light settings): 84 s on 4 vCPUs (Intel Xeon).", "Together these used 3.5 vCPU-hours."]}}